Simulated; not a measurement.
{"formula": "CsTbSiS4", "space_group": "P2_12_12_1", "property": "orbital make-up of the electronic states", "method": {"name": "r²SCAN+rVV10, with Löwdin's projections of the states", "program": "our DFT code", "known_error": "In our tests on 61 crystals, our DFT code and VASP agreed within 0.05 eV on a centre and 1 point on a share nine times in ten, but another choice of orbitals often changes a share by 10 to 60% of itself, and typically moves a centre by 0.1 eV, or by 0.3 for an early metal's d and 0.7 for a metal's p."}, "notes": ["Our DFT code projects the states on free atoms' orbitals, made orthogonal by Löwdin's method, and our own script averages over energy, so counts and shares are approximate.", "A shell's centre is the mean energy of the middle 80% of its filled states, over all its element's atoms, and its marks are the means around their 10% and 90% points. Its count includes its share of the bonds, so a formally empty shell has one too.", "Energies are from the valence-band top, and states are counted down to −17 eV. A shell may have gaps between its marks, so its centre is a mean and needn't be a level. Weight in a distant band can pull a mark far out, and the centre too.", "The shares of the highest filled and the lowest empty state are means over any states that are degenerate with them. Those within 0.3 eV can differ, since a flatter band nearby can outweigh that state.", "The rest of the states lies in shells that aren't named, such as most elements' outer s, or in no orbital, as between the atoms. Most metals' empty p shells aren't projected on, so their neighbours' counts and shares take in part of that weight.", "The empty d shell of Cs isn't projected on, so the other atoms' shares take in part of that weight.", "The d shell of Tb is wide enough to take in part of the neighbours' states, so its weight in the filled states can be too high.", "These states are calculated without spin–orbit coupling, which would split Cs 5p.", "The remaining notes are on the crystal's structure and ground state.", "Tb is calculated as trivalent, with its 4f electrons held in the core, so their moment and levels are left out. Its PAW file is pslibrary's, regenerated with an added f projector that was set by agreement with VASP.", "The gap in r²SCAN+rVV10 is usually too narrow, but the 4f levels that are left out, above all Pr's and Tb's, can really lie inside a wide gap, and make the real one narrower still."], "structure": {"cell": {"a": 6.318, "b": 6.667, "c": 17.575}, "sites": [["Cs", "4a", -0.0016, 0.01, 0.0315], ["Tb", "4a", 0.2072, 0.5177, 0.7281], ["Si", "4a", 0.2102, 0.0196, 0.3337], ["S", "4a", 0.0547, 0.5153, 0.0945], ["S", "4a", 0.0666, 0.7477, 0.8544], ["S", "4a", 0.1043, 0.246, 0.8456], ["S", "4a", 0.111, 0.0722, 0.2202]], "relaxed_in": "r²SCAN+rVV10", "starting_structure": "a measured one from the Crystallography Open Database"}, "values": {"filled_shells": {"Cs 5p": {"electrons_per_atom": 6.0, "centre_eV": -7.33, "lower_mark_eV": -7.5, "upper_mark_eV": -6.9}, "Tb 5d": {"electrons_per_atom": 1.7, "centre_eV": null, "lower_mark_eV": null, "upper_mark_eV": -0.7}, "Si 3p": {"electrons_per_atom": 2.2, "centre_eV": null, "lower_mark_eV": null, "upper_mark_eV": -2.7}, "S 3p": {"electrons_per_atom": 4.8, "centre_eV": -1.78, "lower_mark_eV": -4.4, "upper_mark_eV": -0.4}}, "shares_within_0.3_eV_of_the_valence_band_top_percent": {"S 3p": 94, "Tb 5d": 2, "the rest": 3}, "shares_within_0.3_eV_of_the_conduction_band_bottom_percent": {"Tb 5d": 66, "S 3p": 11, "Si 3p": 3, "the rest": 20}, "shares_of_the_highest_filled_state_percent": {"S 3p": 96, "Tb 5d": 2, "the rest": 2}, "shares_of_the_lowest_empty_state_percent": {"Tb 5d": 65, "S 3p": 13, "Si 3p": 3, "the rest": 20}}, "ground_state": {"method": "r²SCAN+rVV10", "program": "our DFT code", "energy_above_hull_meV_per_atom": 0, "magnetic_order_without_4f_moments": "none"}, "notes_on_the_results": {"notes": ["Part of Tb 5d lies far down, among the s bands, which pull its lower mark down to −11.7 eV, and can pull its centre too, which comes out at −3.11 eV, so neither is given as a value.", "Part of Si 3p lies far down, among the s bands, which pull its lower mark down to −11.9 eV, and can pull its centre too, which comes out at −6.47 eV, so neither is given as a value.", "The highest energy at which Cs 5p holds most of the states is −7.11 eV, and the next band begins 0.80 eV above that."]}, "run_times": {"this_property": ["Our DFT code, r²SCAN+rVV10 single point with density of states (28 atoms, 48 k-points, 324-point k-mesh for the density of states): 2.7 min on 16 vCPUs (AMD EPYC)."]}}